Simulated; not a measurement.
{"material": "R-3c Ga₂O₃(0001) on P4/mmm TiAl(101)", "what": "A dielectric film's permittivity, and the inverse capacitance of its ideal interface, calculated in r²SCAN+rVV10", "check_against_measurements": "The interface capacitance from this method failed its check against measurements, so it is only an ideal, abrupt interface's and shouldn't be taken for a real device's. On six measured capacitors it did worse than guessing, being about 60 m²/F too low for two of amorphous Al₂O₃, for which sapphire stood in, and from 7 too low to 9 too high for the others. The permittivities were far better than guessing, but also missed the bars that were set beforehand: the static one through a few crystals with soft modes, and the electronic one narrowly.", "cell": {"method": "Both lattices are from r²SCAN+rVV10 in VASP, and the electrode is strained to fit the film. This is the pair's smallest fit, whose faces needn't be those that would grow. The learned potential PET-MAD, with D3's dispersion, relaxed 32 placings and chose the endings and how the two lie. r²SCAN+rVV10 in our DFT code then relaxed the stack to 0.01 eV/Å, within any symmetry that it nearly had, and with the electrode's last 3 Å held where that potential left it. The DFT runs have no spin. It wasn't searched for unstable modes, and nothing tests whether the two would react.", "film": {"bulk_lattice_lengths_A": [4.985, 4.985, 13.421], "atoms": 100, "thickness_between_outer_atoms_A": 20.7, "plane_at_the_interface_before_relaxing": "2 Ga"}, "electrode": {"bulk_lattice_lengths_A": [2.806, 2.806, 4.061], "atoms": 30, "thickness_between_outer_atoms_A": 9.4, "plane_at_the_interface_before_relaxing": "3 Ti and 3 Al", "strain_in_the_plane": "+2.6% and +1.0%"}, "shortest_distance_across": "2.07 Å, from the electrode's Ti to the film's O"}, "definitions": "The permittivity is along the film's normal. For a film of thickness t, 1/C per area is t/(ε ε₀) plus this one interface's inverse capacitance, and a capacitor's other interface adds its own. t counts from where the film would begin if all its atoms had the density of its middle, and each Å by which that plane is moved into the film adds 11.29/ε m²/F. A negative value only means that the film acts thinner than t. The added oxide thickness is the same quantity in Å of SiO₂. The electrode's imperfect screening is included. A small part of that, the Fermi level's rise within its bands, was worked out from its levels outside the program. Here t counts from 1.23 Å above the electrode's highest atom. Our DFT code's own output counts t from the input's dielectric_boundary, midway between the two sides, and lacks that small part, so it prints another value.", "with_relaxed_ions": {"method": "r²SCAN+rVV10, on 5×3 k-points with 0.15 eV of Gaussian smearing. A charged sheet over the film draws in 3×10¹² electrons per cm², and the values come from a straight line through the potential's change in the film. The ions relax in its field, at 0 K, with the film free along its normal and in shear but clamped in its plane. Constant forces cancel those that the first relaxation left.", "program": "Our DFT code (PAW, 500 eV)", "known_error": "The permittivity was a median of 4% from measurements at room temperature, on 39 crystals, but four of the five measured above 30 came out 18 to 110% too high. The inverse capacitance failed its check, and in trials on about 40 stacks a thicker film, a tighter relaxation or an electrode's finer k-mesh moved it by up to 0.8 m²/F, but for one that then fell into another structure.", "warnings": ["Some of these results are doubtful; see the notes after them."], "errors_from_the_lines_bend_and_any_leak_alone": {"permittivity": 0.4, "inverse_capacitance_m2_per_F": 0.2}, "static_permittivity": 17.8, "inverse_interface_capacitance_m2_per_F": -0.8, "added_oxide_thickness_A": -0.3, "notes_on_the_results": {"warnings": ["The gate stack's results may be inaccurate because the permittivity varies by 2.4% near the middle of the film. Use a thicker film of one material."]}}, "with_frozen_ions": {"method": "r²SCAN+rVV10, on 5×3 k-points with 0.15 eV of Gaussian smearing. A charged sheet over the film draws in 3×10¹² electrons per cm², and the values come from a straight line through the potential's change in the film. The ions are frozen.", "program": "Our DFT code (PAW, 500 eV)", "known_error": "The permittivity was 5% too high on average, against 36 measured crystals. This inverse capacitance wasn't compared with measurements. A k-mesh twice as fine moved it by up to 0.3 m²/F on ten electrodes. VASP repeated it within 0.5 on five of the six stacks that had a value in both codes.", "warnings": ["Some of these results are doubtful; see the notes after them."], "errors_from_the_lines_bend_and_any_leak_alone": {"permittivity": 0.03, "inverse_capacitance_m2_per_F": 0.3}, "electronic_permittivity": 3.98, "inverse_interface_capacitance_m2_per_F": -0.6, "added_oxide_thickness_A": -0.2, "notes_on_the_results": {"warnings": ["The gate stack's results may be far off because 1.0% of the carriers leaked into the film. Try fewer carriers or a smaller smearing width. If the film atoms closest to the channel are conducting, move dielectric_boundary past them."]}}, "bulk_crystal": {"method": "The dielectric response of the film's bulk crystal in r²SCAN+rVV10, along the film's normal, at 0 K and in a fixed cell", "program": "our DFT code", "known_error": "Against measurements, the electronic value was 5% too high on average (41 crystals). The static one was a median of 5% off (43), but up to 60% too high where a mode is soft, and over three times too high in rutile.", "pressure_at_this_lattice_GPa": -1.2, "static_permittivity": 17.9, "electronic_permittivity": 3.95}, "structure": {"about": "As relaxed above. The first 100 atoms are the film's.", "cell_in_the_plane_A": [[4.985, 0.0], [0.0, 8.635]], "symbols": "Ga O O O Ga Ga O O O Ga Ga O O O Ga Ga O O O Ga Ga O O O Ga Ga O O O Ga Ga O O O Ga Ga O O O Ga Ga O O O Ga Ga O O O Ga Ga O O O Ga Ga O O O Ga Ga O O O Ga Ga O O O Ga Ga O O O Ga Ga O O O Ga Ga O O O Ga Ga O O O Ga Ga O O O Ga Ga O O O Ga Ti Al Ti Al Ti Al Ti Al Ti Al Ti Al Ti Al Ti Al Ti Al Ti Al Ti Al Ti Al Ti Al Ti Al Ti Al", "positions_A": "2.52 4.35 37.95; 1.80 0.10 37.86; 4.08 1.54 37.86; 1.69 2.79 37.86; 5.01 2.91 36.98; 2.52 1.48 36.62; 0.80 4.25 35.63; 3.47 2.91 35.63; 0.80 1.58 35.63; 2.52 4.35 34.75; 5.01 2.91 34.21; 1.75 3.05 33.37; 4.04 4.34 33.37; 4.26 1.35 33.37; 2.52 1.48 32.57; 2.52 4.35 31.95; 3.28 2.78 31.15; 1.01 1.48 31.15; 3.28 0.17 31.15; 5.01 2.91 30.33; 2.52 1.48 29.73; 4.26 1.60 28.91; 1.54 2.91 28.92; 4.26 4.22 28.92; 2.52 4.35 28.10; 5.01 2.91 27.50; 0.78 1.35 26.68; 1.01 4.35 26.69; 3.28 3.04 26.68; 2.52 1.47 25.86; 2.52 4.35 25.27; 1.76 0.17 24.45; 4.03 1.48 24.45; 1.76 2.79 24.44; 5.01 2.92 23.63; 2.52 1.48 23.02; 0.78 4.22 22.21; 3.51 2.93 22.21; 0.77 1.61 22.21; 2.52 4.36 21.40; 0.04 2.91 20.79; 1.80 3.02 19.99; 4.05 4.37 19.93; 4.18 1.38 19.96; 2.48 1.47 19.03; 2.56 4.35 18.61; 3.24 2.90 17.51; 0.96 1.43 17.88; 3.34 0.19 17.62; 0.14 2.93 17.20; 5.01 8.67 37.95; 4.29 4.42 37.86; 1.58 5.85 37.86; 4.18 7.11 37.86; 2.52 7.23 36.98; 5.01 5.79 36.62; 3.29 8.57 35.63; 0.98 7.23 35.63; 3.30 5.90 35.63; 5.01 0.04 34.75; 2.52 7.23 34.21; 4.25 7.36 33.37; 1.54 8.66 33.37; 1.77 5.67 33.37; 5.01 5.79 32.57; 5.01 8.67 31.95; 0.78 7.10 31.15; 3.50 5.79 31.15; 0.78 4.48 31.15; 2.52 7.23 30.33; 5.01 5.79 29.73; 1.76 5.92 28.92; 4.03 7.23 28.92; 1.76 8.54 28.92; 5.01 8.67 28.10; 2.52 7.23 27.50; 3.28 5.66 26.69; 3.50 8.67 26.68; 0.79 7.36 26.69; 5.01 5.79 25.87; 5.01 8.68 25.27; 4.26 4.48 24.46; 1.54 5.79 24.46; 4.26 7.10 24.47; 2.52 7.23 23.66; 5.01 5.79 23.04; 3.29 8.54 22.24; 1.00 7.23 22.24; 3.28 5.92 22.24; 0.03 8.66 21.43; 2.51 7.24 20.84; 4.21 7.33 19.99; 1.55 0.05 20.04; 1.80 5.68 20.01; 0.08 5.79 19.09; 4.95 0.05 18.67; 0.70 7.16 17.91; 3.38 5.70 17.49; 0.85 4.48 17.88; 2.37 7.27 17.23; 1.86 0.04 6.12; 4.38 1.48 6.00; 3.48 0.04 8.36; 0.99 1.49 8.34; 0.11 0.04 10.64; 2.59 1.48 10.63; 1.71 0.06 12.91; 4.20 1.49 12.95; 3.36 0.12 15.33; 0.81 1.48 15.10; 1.86 2.92 6.12; 4.38 4.36 6.00; 3.48 2.92 8.36; 0.99 4.36 8.34; 0.09 2.92 10.64; 2.59 4.37 10.64; 1.71 2.92 12.89; 4.21 4.35 12.97; 3.29 2.91 15.39; 0.83 4.36 15.10; 1.86 5.80 6.12; 4.38 7.24 6.00; 3.48 5.80 8.36; 0.99 7.24 8.34; 0.11 5.80 10.66; 2.60 7.24 10.66; 1.72 5.79 12.94; 4.20 7.24 12.98; 3.41 5.72 15.42; 0.87 7.26 15.10"}, "run_times": ["structure search with the learned potential PET-MAD and D3 (130 atoms): 431 s on 16 vCPUs (AMD EPYC).", "r²SCAN+rVV10 relaxation of the stack in our DFT code (130 atoms): 764 s on 16 vCPUs (AMD EPYC).", "r²SCAN+rVV10 gating of the stack with frozen ions in our DFT code (130 atoms): 699 s on 16 vCPUs (AMD EPYC).", "r²SCAN+rVV10 gating of the stack with relaxed ions in our DFT code (130 atoms): 2,183 s on 32 vCPUs (AMD EPYC).", "r²SCAN+rVV10 dielectric response of the bulk crystal in our DFT code (10 atoms): 63 s on 16 vCPUs (AMD EPYC)."]}